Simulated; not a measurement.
{"formula": "CsGd(SO4)2", "space_group": "R32", "property": "electric field gradients and quadrupole couplings", "method": {"name": "r²SCAN", "program": "dft", "known_error": "In our tests on 74 crystals, none a known magnet or with a U, 83 quadrupole couplings lay typically 10% from the measured ones, but small ones can be far off, and in four salts with nearly degenerate d orbitals Fe's Mössbauer splittings were mostly 1.6 to 3 times too large."}, "notes": ["The gradients are for atoms at rest. Vzz is the tensor's principal value of largest size. A coupling is the size of eQVzz/h, for the isotope's tabulated quadrupole moment Q (Stone, IAEA, INDC(NDS)-0833, 2021). A site's number counts its element's sites in the structure's order.", "Spin–orbit coupling is left out, which can move the gradients at and beside Gd. In our tests it moved some heavy elements' by next to nothing, and Bi's in Bi₂Se₃ by over half.", "The gradient at Gd is less sure than the known error says: in our tests on three metals, Gd's was 0.4 to 1.6 times the measured one.", "The gradients are those of the magnetic state, whose order, uneven filling of the orbitals or slight distortion can give a site a gradient or an asymmetry that the structure's symmetry forbids. Where it makes a site's atoms differ, the largest is given. An NQR line leaves out the hyperfine field of that order, which would split it.", "The remaining notes are on the crystal's structure and ground state.", "The gap in r²SCAN is typically 20 to 30% too narrow, by our tests.", "r²SCAN can choose the wrong magnetic order, or give one to a crystal that really has none."], "caution": "The crystal's structure or ground state is in some doubt; see the notes after the results.", "structure": {"cell": {"a": 5.151, "c": 26.817}, "sites": [["Cs", "3a", 0, 0, 0], ["Gd", "3b", 0, 0, 0.5], ["S", "6c", 0, 0, 0.2397], ["O", "6c", 0, 0, 0.2938], ["O", "18f", 0.0492, 0.6374, 0.8868]], "relaxed_in": "r²SCAN", "starting_structure": "a calculated one, made by putting other elements into a structure from the Materials Project or the Crystallography Open Database and relaxing it with the learned potential PET-OMat"}, "values": {"sites": {"Cs": {"Vzz_1e21_V_per_m2": 7.63, "asymmetry": 0.0, "isotope": "133Cs", "quadrupole_coupling_size_MHz": 0.633, "highest_NQR_line_MHz": 0.136}, "Gd": {"Vzz_1e21_V_per_m2": -14.1, "asymmetry": 0.0, "isotope": "155Gd", "quadrupole_coupling_size_MHz": 434, "highest_NQR_line_MHz": 217}, "S": {"Vzz_1e21_V_per_m2": -2.86, "asymmetry": 0.0, "isotope": "33S", "quadrupole_coupling_size_MHz": 4.8, "highest_NQR_line_MHz": 2.4}, "O1": {"Vzz_1e21_V_per_m2": 12.8, "asymmetry": 0.0, "Vzz_axis": "along c (towards a neighbouring S)", "isotope": "17O", "quadrupole_coupling_size_MHz": 7.91, "highest_NQR_line_MHz": 2.37}, "O2": {"Vzz_1e21_V_per_m2": 13.8, "asymmetry": 0.08, "Vzz_axis": "towards a neighbouring S", "isotope": "17O", "quadrupole_coupling_size_MHz": 8.53, "highest_NQR_line_MHz": 2.55}}}, "ground_state": {"method": "r²SCAN", "program": "dft", "energy_above_hull_meV_per_atom": 12, "magnetic_order": "ferromagnetic", "kind_of_order_is_decided_in_this_method": false}, "notes_on_the_results": {"notes": ["By Löwdin's projections, O1's p orbital along the axis of Vzz holds 1.44 electrons, and the two across it 1.75 each on average; O2's p orbital along the axis of Vzz holds 1.44 electrons, and the two across it 1.78 each on average. These counts move charge from anions to cations, so they compare only between sites with like neighbours, and to about 0.03 electron. In our tests such counts followed large changes of a gradient, but not always those of about 10%.", "The remaining notes are on the crystal's structure and ground state.", "The crystal lies 12 meV per atom above another structure of this formula, one built by analogy with a form of CsYS₂O₈, in space group P-3.", "The magnetic order is undecided, since the lowest states are too close to rank with confidence."]}, "run_times": {"this_property": ["r²SCAN single point with electric field gradients (12 atoms, 196 k-points, spin-polarised): 63 s on 4 vCPUs (Intel Xeon).", "r²SCAN single point (12 atoms, 196 k-points, spin-polarised): 2.1 min on 4 vCPUs (Intel Xeon).", "Together these used 13 vCPU-minutes."]}}